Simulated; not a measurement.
{"formula": "Y2V2O7", "space_group": "Fd-3m", "property": "a calculation that gave no result", "of": {"calculation": "a slab", "settings": {"faces": 3, "most_electrons": 3000, "hybrid_electrons": 1200, "states": true, "thickness": 12, "hybrid": true}, "face": "(2 1 1)", "cut": "1 of 2"}, "method": {"name": "a slab, for the crystal as relaxed in r²SCAN", "program": "dft"}, "notes": ["The remaining notes are on the crystal's structure and ground state.", "r²SCAN can choose the wrong magnetic order, or give one to a crystal that really has none."], "caution": "The crystal's structure or ground state is in some doubt; see the notes after the results.", "structure": {"origin_choice": 2, "cell": {"a": 9.996}, "sites": [["Y", "16c", 0, 0, 0], ["V", "16d", 0.5, 0.5, 0.5], ["O", "8a", 0.125, 0.125, 0.125], ["O", "48f", 0.4204, 0.125, 0.125]], "relaxed_in": "r²SCAN", "starting_structure": "a calculated one from the Materials Project"}, "ground_state": {"method": "r²SCAN", "program": "dft", "energy_above_hull_meV_per_atom": 51, "magnetic_order": "antiferromagnetic", "kind_of_order_is_decided_in_this_method": false}, "notes_on_the_results": {"notes": ["The slab of (2 1 1) gave no values. A run needed more time or memory than it was given.", "The remaining notes are on the crystal's structure and ground state.", "Learned potentials relaxed some other structures of this formula and put them higher, and DFT didn't calculate them, so one may still be lower.", "The magnetic order is undecided, since the states that were compared may fill their orbitals differently.", "Without a U, the gap in r²SCAN of a compound with moments on an open d shell can be several times too narrow."]}, "run_times": {"this_calculation": ["The learned potential PET-OMat, first guess at the structure, which DFT may not use (44 atoms): 10 s on 4 vCPUs (AMD EPYC).", "The learned potential PET-OMat, screening and relaxations of candidate slabs, 7 runs: from 8 s (at most 96 atoms) to 8.4 min (at most 200 atoms, 3 faces) on 16 vCPUs, summing to 22 min.", "r²SCAN single point, with its SCF unconverged (132 atoms, 12 k-points, spin-polarised, cell with vacuum): 61 min on 16 vCPUs (AMD EPYC).", "r²SCAN single point, with its SCF unconverged, 6 runs (220 atoms, spin-polarised, cell with vacuum): from 2.2 h (9 k-points) to 5.6 h (8 k-points) on 32 vCPUs (AMD EPYC), summing to 20 h.", "r²SCAN single point, 3 runs (132 atoms, spin-polarised, cell with vacuum): from 64 min (40 k-points) to 2.3 h (12 k-points) on 32 vCPUs, summing to 5.7 h.", "r²SCAN single point, 7 runs (spin-polarised): from 3.1 min (44 atoms, 60 k-points) to 91 min (132 atoms, 8 k-points, cell with vacuum) on 16 vCPUs, summing to 2.9 h.", "r²SCAN relaxation in a fixed cell, with its SCF unconverged (88 atoms, 12 k-points, spin-polarised, cell with vacuum): 24 min on 16 vCPUs (Intel Xeon).", "r²SCAN relaxation in a fixed cell, 2 runs (spin-polarised, cell with vacuum): 3.2 h (88 atoms, 12 k-points, 7 steps) and 5.4 h (132 atoms, 24 k-points, 13 steps) on 32 vCPUs.", "r²SCAN relaxation in a fixed cell, 2 runs (132 atoms, spin-polarised, cell with vacuum): 5.5 h (12 k-points, 16 steps) and 7.4 h (8 k-points, 15 steps) on 16 vCPUs (AMD EPYC).", "r²SCAN single point with band energies, with its SCF unconverged (132 atoms, 48 k-points, bands at 14 k-points, spin-polarised, cell with vacuum): 3.2 h on 32 vCPUs (AMD EPYC).", "r²SCAN single point with band energies, out of memory (132 atoms, 48 k-points, bands at 14 k-points, spin-polarised, cell with vacuum): 17 s on 32 vCPUs (AMD EPYC).", "r²SCAN single point with band energies (132 atoms, 48 k-points, bands at 14 k-points, spin-polarised, cell with vacuum): 2.6 h on 32 vCPUs (AMD EPYC).", "r²SCAN single point with band energies, 2 runs (44 atoms, bands at 1 k-point, spin-polarised): 55 s (32 k-points) and 78 s (3×3×3 k-mesh) on 16 vCPUs (AMD EPYC).", "r²SCAN single point, out of memory, 3 runs (220 atoms, spin-polarised, cell with vacuum): from 2 s (9 k-points) to 4 s (8 k-points) on 32 vCPUs (AMD EPYC), summing to 10 s.", "r²SCAN relaxation in a fixed cell, unfinished (220 atoms, 8 k-points, spin-polarised, cell with vacuum): 20 h on 32 vCPUs (AMD EPYC).", "HSE06 single point with band energies (44 atoms, 3×3×3 k-mesh, bands at 1 k-point, spin-polarised): 3.5 min on 32 vCPUs (AMD EPYC).", "Together these used 2209 vCPU-hours."]}}